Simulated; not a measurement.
{"formula": "Cs2LiSmBr6", "space_group": "Fm-3m", "property": "effective masses", "method": {"name": "r²SCAN+rVV10 without spin–orbit coupling or phonons, as the bare bands' conductivity masses, averaged over each edge's carriers at 300 K", "program": "Our DFT code and BoltzTraP2 26.3.1", "known_error": "We have no test with 4f electrons in the core, and in our tests against HSE06 with spin–orbit coupling, r²SCAN's mean masses were 8% off for the electrons of 12 semiconductors and 13% off for the holes of nine, which were mostly too light."}, "notes": ["The distance to the next band is the least at one k-point, among the states within 0.1 eV of the edge.", "Real 4f levels, which are left out, can lie within the gap, and then take the place of a band edge.", "Spin–orbit coupling splits a degenerate valence top, and in our tests on nine cubic crystals made the holes' density-of-states mass 1.8 times lighter.", "The remaining notes are on the crystal's structure and ground state.", "Sm is calculated as trivalent, with its 4f electrons held in the core, so their moment and levels are left out. Its PAW file is pslibrary's, regenerated with an added f projector that was set by agreement with VASP.", "Sm's empty 4f level may really lie below the conduction band, and narrow the gap.", "The gap in r²SCAN+rVV10 is usually too narrow, unless a real 4f level lies inside it."], "values": {"electron_mass_mₑ": 1.4, "electron_density_of_states_mass_mₑ": 3.3, "effective_density_of_conduction_states_at_300_K_per_cm3": 1.5e+20, "conduction_bottom_at": "Γ", "distance_to_the_next_conduction_band_eV": 0.0, "hole_mass_mₑ": 1.7, "hole_density_of_states_mass_mₑ": 6.5, "effective_density_of_valence_states_at_300_K_per_cm3": 4.2e+20, "valence_top_at": "Γ", "distance_to_the_next_valence_band_eV": 0.0}, "structure": {"cell": {"a": 11.049}, "sites": [["Cs", "8c", 0.25, 0.25, 0.25], ["Li", "4a", 0, 0, 0], ["Sm", "4b", 0.5, 0.5, 0.5], ["Br", "24e", 0.2445, 0, 0]], "relaxed_in": "r²SCAN+rVV10", "starting_structure": "a calculated one from the Open Quantum Materials Database"}, "ground_state": {"method": "r²SCAN+rVV10", "program": "our DFT code", "energy_above_hull_meV_per_atom": 0, "magnetic_order_without_4f_moments": "none"}, "notes_on_the_results": {"notes": ["Three bands meet at the conduction bottom, to within 5 meV.", "Three bands meet at the valence top, to within 5 meV."]}, "run_times": {"this_property": ["Our DFT code, r²SCAN+rVV10 single point with band energies, 3 runs (10 atoms, 3×3×3 k-mesh): from 8 s (bands at 16 k-points) to 11 s (bands at 1 k-point) on 4 vCPUs (Intel Xeon), summing to 27 s.", "Our DFT code, r²SCAN+rVV10 single point with band energies, 4 runs (10 atoms, 3×3×3 k-mesh): from 7 s (bands at 149 k-points) to 26 s (bands at 320 k-points) on 16 vCPUs (Intel Xeon), summing to 71 s.", "BoltzTraP2, band interpolation and Boltzmann transport (10 atoms, 9 bands, 238 irreducible k-points): 8 s on 4 vCPUs (AMD EPYC).", "Together these used 21 vCPU-minutes."]}}